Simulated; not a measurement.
{"material": "amorphous Sb₃₇Ge₁₄S₄₉", "nominal_atomic_percent": {"Ge": 14.0, "S": 49.0, "Sb": 37.0}, "how_its_cells_were_made": "A learned potential (a NEP) cooled 6 melts of about 100 atoms (starting temperature 1200 K) at 0.7 K/ps, under 0.3 GPa, and another, PET-MAD, annealed them. VASP, in r²SCAN+rVV10 without spin, then relaxed each glass's atoms and volume at 0 K. The melts were cooled under a load, which was chosen to bring six trial glasses near their measured densities. So fast a quench leaves more disorder than a real glass has, and the composition may really crystallise or unmix.", "cell": "Number 5 of 6. One cell's values scatter about the glass's.", "atoms_in_the_cell": {"Ge": 14, "S": 48, "Sb": 36}, "structure": {"method": "A learned potential's quench, last relaxed in r²SCAN+rVV10 by our DFT code.", "cubic_cell_side_angstrom": 13.841, "positions_angstrom": {"Ge": [[9.51, 5.57, 4.64], [5.54, 4.94, 10.7], [13.2, 1.67, 5.88], [2.02, 8.47, 3.0], [4.32, 13.44, 5.87], [0.66, 11.51, 0.07], [9.15, 1.41, 12.07], [13.63, 9.57, 2.87], [2.8, 2.68, 10.91], [12.1, 12.54, 4.33], [6.96, 9.83, 1.81], [0.44, 9.75, 8.51], [12.88, 2.21, 2.79], [5.03, 1.84, 8.39]], "S": [[12.74, 10.49, 1.03], [5.34, 12.08, 7.33], [12.0, 8.15, 3.43], [3.27, 1.11, 7.07], [7.79, 13.8, 13.05], [1.49, 13.1, 1.44], [11.53, 2.76, 4.79], [5.53, 8.62, 12.88], [8.11, 0.05, 2.47], [9.06, 9.63, 1.12], [4.94, 6.48, 4.41], [13.7, 2.74, 7.77], [2.0, 6.47, 1.96], [1.35, 9.2, 10.4], [8.31, 3.45, 11.69], [9.89, 0.77, 10.06], [13.6, 5.28, 10.85], [9.36, 8.4, 8.38], [3.5, 6.12, 10.89], [3.14, 12.25, 4.43], [1.6, 5.25, 5.57], [10.24, 6.85, 11.91], [12.04, 0.0, 2.53], [5.46, 8.22, 7.52], [13.79, 11.11, 4.48], [4.83, 1.1, 0.84], [12.36, 13.5, 6.36], [0.85, 1.75, 4.28], [13.73, 2.58, 13.38], [1.69, 0.8, 10.33], [10.32, 5.28, 2.52], [7.11, 6.65, 10.47], [3.41, 9.83, 1.7], [6.89, 10.4, 9.81], [13.47, 12.38, 12.11], [1.88, 10.7, 7.09], [9.18, 12.12, 7.8], [8.7, 7.67, 4.83], [7.13, 1.33, 7.66], [12.68, 6.28, 0.33], [10.75, 1.41, 13.61], [12.38, 10.83, 8.93], [5.69, 0.57, 4.41], [6.63, 10.78, 3.8], [13.75, 7.94, 7.25], [10.2, 11.44, 4.28], [5.54, 4.79, 13.47], [10.19, 11.36, 11.79]], "Sb": [[2.55, 9.83, 13.12], [5.02, 4.43, 7.86], [4.74, 9.07, 9.68], [3.83, 4.37, 5.13], [7.83, 13.42, 9.33], [11.77, 6.76, 10.01], [9.47, 1.84, 6.03], [12.45, 10.25, 11.35], [2.46, 4.72, 9.17], [5.03, 12.55, 2.85], [12.35, 3.24, 11.45], [3.42, 11.56, 8.85], [11.62, 5.7, 6.25], [8.44, 13.13, 4.84], [4.03, 12.27, 11.95], [2.22, 7.1, 7.08], [7.92, 6.29, 8.21], [3.8, 8.56, 5.15], [7.6, 3.72, 4.85], [12.75, 5.85, 2.72], [7.54, 5.76, 0.85], [10.36, 4.65, 8.6], [6.29, 11.03, 13.25], [9.86, 4.75, 13.15], [1.19, 6.55, 13.4], [5.25, 7.81, 1.36], [9.76, 13.13, 0.79], [13.24, 1.09, 9.58], [7.69, 3.12, 2.05], [8.67, 9.57, 12.41], [2.06, 3.68, 13.33], [7.59, 10.11, 7.47], [2.68, 0.53, 13.55], [4.82, 3.42, 1.67], [5.18, 1.45, 11.05], [10.68, 8.44, 6.14]]}}, "density": {"method": "The volume that VASP's r²SCAN+rVV10 gave after the learned potential's quench.", "known_error": "It was about 4% under the measured density in 32 chalcogenide glasses and films.", "g_per_cm3": 4.35}, "thermal_conductivity": {"method": "Calculated by the harmonic theory of Allen and Feldman, in r²SCAN+rVV10 without spin, by our plane-wave PAW DFT code. That relaxed the cell's atoms again at its volume, to 0.003 eV/Å, and found its force constants by perturbation theory, at 300 eV and Γ. They were interpolated to 4×4×4 wavevectors. The long-ranged forces of the Born charges are left out in this cell, and the levels there are smeared by 0.05 eV. A mode's diffusivity sums its couplings to the others by the heat flux, and we gave that sum's delta function a Gaussian's standard deviation of 0.48 meV, which is four spacings of the lower half of the modes. The modes have Bose–Einstein statistics, and the structure is frozen at every temperature. Anharmonicity, the long free paths of sound waves, any electrons' heat and a film's interfaces are left out.", "known_error": "It usually reads low, and it failed its check on changes. For about 35 chalcogenide glasses and films at room temperature, it gave a median of about 0.75 of the measured value, and 0.6 to 1.15 for eight in ten. Most bulk selenides read about 0.7, as did Ge₂Sb₂Te₅, the best-measured film, while one laboratory's films and two Te-rich glasses mostly read high. It followed the changes among bulk Ge–Ga–Se glasses, but among like tellurides it did worse than assuming none. Other temperatures are unchecked, and many such glasses soften or crystallise below 600 K.", "at_300_k_w_per_m_k": 0.183, "along_x_y_and_z_at_300_k_w_per_m_k": [0.187, 0.168, 0.194], "by_temperature_w_per_m_k": {"100 K": 0.159, "150 K": 0.172, "200 K": 0.178, "250 K": 0.181, "300 K": 0.183, "400 K": 0.185, "500 K": 0.186, "600 K": 0.186}, "notes_on_the_results": {"cautions": ["Its response to a field was very uneven, or off by over 10% by the program's estimate, so it was run again without the field."]}}, "run_times": ["r²SCAN+rVV10 relaxation, perturbation theory with a field and Allen–Feldman sums in our DFT code (98 atoms): 785 s on 16 vCPUs (AMD EPYC).", "r²SCAN+rVV10 relaxation, perturbation theory and Allen–Feldman sums in our DFT code (98 atoms): 525 s on 16 vCPUs (AMD EPYC)."]}